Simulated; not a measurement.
{"series": "Films of Ta2N (anti-CdI2 type) with diffuse faces", "what_changes": "the face and the current's direction", "about": "These values are gathered from the members' own records, and the series may have further members that aren't given here. A pair of members is compared in the methods that have both. The methods disagree on it if two put it in opposite orders, each by more than any stated margin, and it's otherwise too close to tell if one is within that margin. Signs are counted likewise. A percentage is null where the mean size is within the margin. Agreement between methods doesn't show that they're right.", "quantities": [{"quantity": "the resistivity at 10 nm and 295 K, in µΩ cm", "methods_and_checks": ["Plane-wave PAW DFT, on perfect crystals, each at its functional's own 0 K lattice. Each film or square line is a flawless single crystal at 295 K, with the bulk's bands, and with walls that are assumed to scatter every electron diffusely. Grain boundaries, liners, surface states and confinement are left out, so the narrowest widths only show that model's limit. It's solved in the relaxation-time approximation, in which each state takes the transport time of the nearest patch of the Fermi surface in the bulk's full Boltzmann solution for scattering by phonons. A mean is over 192 evenly spread orientations, as for long grains in series. This model passed its lab check on elemental metals' films. With diffuse faces the main method differed from 16 measured rises in resistivity of thin single-crystal films, of 6 elemental metals and nearly all from one laboratory, by 39% on average (12 too low), where our limit for passing is 50%, and gave about half of the one magnet's. It differed from 12 less certain values by a factor of 1.5 on average. An earlier study of this model missed a stricter limit on more films. Lines are unchecked. No compound has a firm check. The indices count a conventional cell whose a, b and c are 3.07, 3.07 and 4.89 Å."], "members": [{"member": "(0001), with the current along [11-20]", "r²SCAN": 29.1, "PBEsol": 24.0, "RPBE": 28.0, "r²SCAN with spin–orbit coupling": 32.1}, {"member": "(0001), with the current at right angles to [11-20]", "r²SCAN": 29.1, "PBEsol": 24.0, "RPBE": 28.0, "r²SCAN with spin–orbit coupling": 32.1}, {"member": "(10-10), with the current along [-12-10]", "r²SCAN": 27.0, "PBEsol": 21.9, "RPBE": 25.9, "r²SCAN with spin–orbit coupling": 29.5}, {"member": "(10-10), with the current at right angles to [-12-10]", "r²SCAN": 16.0, "PBEsol": 14.8, "RPBE": 16.4, "r²SCAN with spin–orbit coupling": 17.0}, {"member": "(11-20), with the current along [0001]", "r²SCAN": 16.0, "PBEsol": 14.7, "RPBE": 16.4, "r²SCAN with spin–orbit coupling": 17.0}, {"member": "(11-20), with the current at right angles to [0001]", "r²SCAN": 27.1, "PBEsol": 21.7, "RPBE": 25.8, "r²SCAN with spin–orbit coupling": 29.7}, {"member": "(10-11), with the current along [-12-10]", "r²SCAN": 28.6, "PBEsol": 23.6, "RPBE": 27.5, "r²SCAN with spin–orbit coupling": 31.3}, {"member": "(10-11), with the current at right angles to [-12-10]", "r²SCAN": 18.3, "PBEsol": 16.0, "RPBE": 18.2, "r²SCAN with spin–orbit coupling": 19.5}], "agreement": {"margin": 0.2, "all methods": {"on_each_member's_sign": {"agree": 8, "disagree": 0}, "on_each_pair's_order": {"agree": 25, "disagree": 0, "too_close_to_tell": 3}}, "PBEsol against r²SCAN": {"on_each_member's_sign": {"agree": 8, "disagree": 0}, "on_each_pair's_order": {"agree": 25, "disagree": 0, "too_close_to_tell": 3}, "mean_difference": -3.81, "mean_absolute_difference_as_percent_of_the_mean_size": 16.0, "mean_absolute_difference_in_changes_between_members_as_percent_of_their_mean_size": 30.2}, "RPBE against r²SCAN": {"on_each_member's_sign": {"agree": 8, "disagree": 0}, "on_each_pair's_order": {"agree": 25, "disagree": 0, "too_close_to_tell": 3}, "mean_difference": -0.625, "mean_absolute_difference_as_percent_of_the_mean_size": 3.5, "mean_absolute_difference_in_changes_between_members_as_percent_of_their_mean_size": 11.9}, "r²SCAN with spin–orbit coupling against r²SCAN": {"on_each_member's_sign": {"agree": 8, "disagree": 0}, "on_each_pair's_order": {"agree": 25, "disagree": 0, "too_close_to_tell": 3}, "mean_difference": 2.12, "mean_absolute_difference_as_percent_of_the_mean_size": 8.9, "mean_absolute_difference_in_changes_between_members_as_percent_of_their_mean_size": 15.2}}}]}